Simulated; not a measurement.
{"formula": "FeNiAl2", "space_group": "Fm-3m", "property": "magnetic moments under pressure", "method": {"name": "r²SCAN, from cells of slightly less and more volume with the shape and atoms relaxed, at 0 K", "program": "dft", "known_error": "In our tests of r²SCAN on three strongly magnetic metals, the net moment's fall with pressure was within 12% of the measured one in two of them, but three times too small in YFe₂, and in 29 crystals whose d ln m/d ln V was 1 or more, another meta-GGA found no magnetic order in half, and typically differed by a factor of two in the rest."}, "notes": ["The remaining notes are on the crystal's structure and ground state.", "r²SCAN puts the magnetic metals Cr, Fe and Co too low in energy beside many of their compounds, so one that has been made can seem unstable, most of all where that element is among its competing phases.", "r²SCAN can give a metal moments that are too large, or that the real one lacks, and can choose the wrong order."], "caution": "The crystal's structure or ground state is in some doubt; see the notes after the results.", "values": {"log_moment_slope_with_log_volume": 3.13, "hydrostatic_bulk_modulus_GPa": 149}, "structure": {"cell": {"a": 5.743}, "sites": [["Fe", "4a", 0, 0, 0], ["Ni", "4b", 0.5, 0.5, 0.5], ["Al", "8c", 0.25, 0.25, 0.25]], "relaxed_in": "r²SCAN", "starting_structure": "a calculated one from the Open Quantum Materials Database"}, "ground_state": {"method": "r²SCAN", "program": "dft", "energy_above_hull_meV_per_atom": 37, "magnetic_order": "antiferromagnetic"}, "notes_on_the_results": {"notes": ["With 2% less and more volume (steps of 0.02 in ln V), and the shape and atoms relaxed, in the same magnetic order, the pressure changes by +3.11 and −2.83 GPa, which is a bulk modulus of 149 GPa.", "The integral of the spin density's size, which is 0.48 μB per atom, changes by −6.27% when squeezed and by +6.25% when stretched, so d ln m/d ln V is 3.13.", "The remaining notes are on the crystal's structure and ground state.", "Another structure of this formula, one from OQMD in space group P4/mmm, lies 23 meV per atom below the crystal.", "In its magnetic order, a distortion strains the crystal by up to 1.4%, which is averaged out in the structure that is given."]}, "run_times": {"this_property": ["r²SCAN relaxation in a fixed cell, 5 runs (16 atoms, 432 k-points, spin-polarised, 1 step): 15 to 62 s each on 16 vCPUs, summing to 2.8 min."]}}